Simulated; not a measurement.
{"formula": "FeI2Br", "space_group": "Imm2", "property": "refractive index and optical absorption", "method": {"name": "r²SCAN+U+rVV10 by independent particles, moved to HSE06's gap, without excitons, local fields, phonons or spin–orbit coupling", "program": "dft", "known_error": "We have no test on magnets, and in our tests on 54 other crystals with direct gaps over 1.2 eV, it missed the refractive index measured below the gap by 3% on average."}, "notes": ["In a magnet one shift for all transitions is crude, and those within an ion's own shell, which colour many such crystals, are missing. Local fields would lower the index and the absorption most for light polarised perpendicular to its chains. If p, d or f levels of I form a band edge, spin–orbit coupling mixes them, which can brighten a weak or forbidden transition, though not one that parity forbids.", "Spin–orbit coupling, which is left out, narrows the band gap by an estimated 0.10 eV, and may move the onsets by as much.", "The onsets share the error of HSE06's gap. In our tests on 44 magnetic insulators of 3d metals, HSE06 missed the measured gap, mostly an edge of absorption, by 0.7 eV on average, and was usually too wide.", "The remaining notes are on the crystal's structure and ground state.", "A non-collinear magnetic order, of which none was calculated, may be lower.", "In our tests on five chlorides and bromides, the gap in r²SCAN with a U was up to 1.5 eV too narrow.", "r²SCAN+U+rVV10 can choose the wrong magnetic order, or give one to a crystal that really has none."], "caution": "Some of these results are doubtful; see the notes after them.", "values": {"refractive_index_at_long_wavelengths": 2.39, "electronic_permittivity": 5.73, "refractive_index_at_589_nm": 3.13, "refractive_index_at_589_nm_by_polarisation": {"along a": 3.54, "along b": 3.1, "along c": 2.7}, "birefringence_at_long_wavelengths": 0.302, "birefringence_at_589_nm": 0.844, "abbe_number": null, "onset_of_direct_absorption_at_1_per_μm_eV": 2.02, "onset_above_band_gap_eV": 0.5, "onset_of_direct_absorption_at_10_per_μm_eV": 2.25, "direct_absorption_at_589_nm_per_μm": 7.3, "efficiency_of_an_ideal_solar_cell_0.5_μm_thick_by_direct_absorption_percent": 16.1}, "structure": {"cell": {"a": 3.826, "b": 11.732, "c": 6.095}, "sites": [["Fe", "2a", 0, 0, 0], ["I", "4d", 0, 0.3416, 0.3919], ["Br", "2a", 0, 0, 0.3795]], "relaxed_in": "r²SCAN+U+rVV10 (U = 2.5 eV on Fe)", "starting_structure": "a calculated one from the Alexandria database"}, "ground_state": {"method": "r²SCAN+U+rVV10", "program": "dft", "energy_above_hull_meV_per_atom": 137, "magnetic_order": "antiferromagnetic"}, "notes_on_the_results": {"notes": ["Every transition is moved up by 0.55 eV, which makes the least direct gap 1.70 eV, as in HSE06. The band gap in HSE06 is 1.52 eV, and without phonons nothing is absorbed between the two.", "The transition across r²SCAN+U+rVV10's least direct gap is forbidden or nearly so: its Kane energy 2|p|²/m is under 0.01 eV. The first transition at that point whose mean Kane energy is 1 eV or more lies 2.77 eV higher.", "Direct absorption that is under 1 per μm, but can still matter in a thick piece, begins at the least direct gap of 1.70 eV.", "The polarisations' onsets lie close together: their spread, from where one reaches 1 per μm to where all do, is 0.02 eV.", "Up to 9 eV, the mean ε₂, smoothed by 0.1 eV, has peaks of 7.9 at 2.7 eV, 2.1 at 4.9 eV and 6.3 at 7.9 eV.", "Light of 589 nm lies above the direct gap, so the index there is the real part of a complex one, which we haven't tested and which can change fast with the wavelength. The mean index rises by 0.6860 from 656 to 486 nm, for an Abbe number of 3.1, which doesn't count, since the crystal absorbs at or near those wavelengths.", "Sunlight (AM1.5G) offers 28.3 mA/cm² above the band gap of 1.52 eV, of which a film 500 nm thick on a mirror, with no reflection at its front, absorbs 14.6 by direct transitions. With only the radiative loss of a perfect absorber with that gap, a film's efficiency would be 16.1%."]}, "run_times": {"this_property": ["HSE06 single point with band energies (8 atoms, 30 k-points, bands at 8 k-points, spin-polarised): 26 s on 16 vCPUs (AMD EPYC).", "r²SCAN+U+rVV10 single point with independent-particle optics (8 atoms, 150 k-points, 75-point k-mesh for the optics, 115 bands, k·p interpolation between the k-points, spin-polarised): 40 s on 16 vCPUs (Intel Xeon).", "r²SCAN+U+rVV10 single point with independent-particle optics (8 atoms, 150 k-points, 1 k-point for the optics, 24 empty bands, spin-polarised): 54 s on 16 vCPUs (Intel Xeon).", "Together these used 32 vCPU-minutes."]}}